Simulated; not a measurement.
{"series": "CH3CH2OH* + O* → CH3CH2O* + OH* on Mo(110)", "what_changes": "the layer that covers the face", "about": "These values are gathered from the members' own records, and the series may have further members that aren't given here. A pair of members is compared in the methods that have both. The methods disagree on it if two put it in opposite orders, each by more than any stated margin, and it's otherwise too close to tell if one is within that margin. Signs are counted likewise. A percentage is null where the mean size is within the margin. Agreement between methods doesn't show that they're right.", "quantities": [{"quantity": "the top above the reactants, in eV", "methods_and_checks": ["Plane-wave PAW DFT. rev-vdW-DF2 made the structures and vibrations, from starts that learned potentials proposed, and r²SCAN+rVV10, optB88-vdW and RPBE are single points on those structures. optB88-vdW is close kin to rev-vdW-DF2, so their agreement shows little. RPBE has no dispersion, so it binds large fragments too weakly, to the slab and to each other. A star marks what is adsorbed. Energies are electronic, with no zero-point energy unless they say so. PET-MAD ran with D3 dispersion. A covered cell keeps its whole layer, and no barrier to getting through that is counted. Against 15 barriers of small molecules on Ru, Rh, Ir and NiAl, derived from measurements (three are those of functionals that match molecular beams, one of them RPBE), the mean absolute error was 0.41 eV (46% of the mean size) in rev-vdW-DF2, 0.50 (55%) in r²SCAN+rVV10, 0.35 (39%) in optB88-vdW and 0.16 (18%) in RPBE. On average rev-vdW-DF2 put the 7 from the gas 0.56 eV (77%) too low, the 5 splittings on the surface 0.29 eV (31%) too low and the 3 recombinations 0.28 eV (22%) too high. In rev-vdW-DF2, 29 differences between them of over 0.2 eV (0.87 on average) were 58% off, and 86% had the right sign. So rev-vdW-DF2 missed our pass mark (0.2 eV and 25%, with differences under 50% off and 85% right in sign). RPBE met it. Trends between faces are barely tested. No measured case had a halogen, a precursor or a large ligand, or was on Mo or a silicide. That check is of clean faces. Among spectators only two values were checked, water's binding among O on Ru and CO's barrier to burning among O on Rh (with 0.44 of a layer, against the measured 0.5), and the mean absolute error was 0.18 eV (20% of the mean size) in rev-vdW-DF2, 0.33 (37%) in r²SCAN+rVV10, 0.18 (21%) in optB88-vdW and 0.27 (30%) in RPBE. These are too few for a pass."], "members": [{"member": "none", "rev-vdW-DF2": 0.15, "r²SCAN+rVV10": 0.14, "optB88-vdW": 0.16, "RPBE": 0.28}, {"member": "O*, 12 in the cell, or 10.7 a nm²", "note": "Its own record lists doubts. ", "r²SCAN+rVV10": 0.69, "optB88-vdW": 0.66, "RPBE": 0.92}]}]}